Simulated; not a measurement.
{"formula": "Cd3BeSe4", "space_group": "P-43m", "property": "infrared spectrum", "method": {"name": "r²SCAN+rVV10, from the harmonic vibrations at Γ and the Born charges, with the response to a field in r²SCAN", "program": "dft", "known_error": "In our tests of r²SCAN on 200 measured infrared and Raman lines of 41 crystals, half of the frequencies were within 1.6% and nine in ten within 7%, soft ones worst, but no intensity was compared with a measurement."}, "notes": ["By symmetry, the optical modes are A1 + E, seen in Raman spectra alone; 4T2, seen in both Raman and infrared spectra; and 2T1, seen in neither.", "Only a few kinds of bond are examined in naming a mode's motion, so it may also stretch others.", "The lines are at their harmonic, transverse frequencies. Stability away from Γ wasn't calculated. Intensities are areas, averaged over directions and for a mole of the formula as it's written. A relative one has the largest as 100, and is null where symmetry forbids the line. Only the main shares of the kinetic energy are given.", "The remaining notes are on the crystal's structure and ground state.", "The gap in r²SCAN+rVV10 is typically 20 to 30% too narrow, by our tests."], "values": {"infrared_active_lines": 4, "strongest_line_cm-1": 425, "its_intensity_km_per_mol": 1268, "total_intensity_km_per_mol": 2090, "highest_polar_longitudinal_frequency_cm-1": 446, "lines": [{"frequency_cm-1": 42, "symmetry": "T1", "relative_intensity": null, "raman_active": false, "kinetic_energy": "Cd 69%, Se 31%"}, {"frequency_cm-1": 69, "symmetry": "T2", "relative_intensity": 1, "raman_active": true, "kinetic_energy": "Cd 64%, Se 33%"}, {"frequency_cm-1": 167, "symmetry": "T2", "relative_intensity": 57, "raman_active": true, "kinetic_energy": "Cd 60%, Se 40%", "motion": "stretches Cd–Se"}, {"frequency_cm-1": 177, "symmetry": "T2", "relative_intensity": 7, "raman_active": true, "kinetic_energy": "Se 76%, Cd 24%", "motion": "bends BeSe₄ groups"}, {"frequency_cm-1": 185, "symmetry": "E", "relative_intensity": null, "raman_active": true, "kinetic_energy": "Se 100%", "motion": "bends BeSe₄ groups"}, {"frequency_cm-1": 188, "symmetry": "A1", "relative_intensity": null, "raman_active": true, "kinetic_energy": "Se 100%", "motion": "stretches Be–Se symmetrically"}, {"frequency_cm-1": 195, "symmetry": "T1", "relative_intensity": null, "raman_active": false, "kinetic_energy": "Se 69%, Cd 31%", "motion": "turns BeSe₄ groups"}, {"frequency_cm-1": 425, "symmetry": "T2", "relative_intensity": 100, "raman_active": true, "kinetic_energy": "Be 95%", "motion": "stretches Be–Se antisymmetrically"}]}, "structure": {"cell": {"a": 5.855}, "sites": [["Cd", "3c", 0, 0.5, 0.5], ["Be", "1a", 0, 0, 0], ["Se", "4e", 0.2238, 0.2238, 0.2238]], "relaxed_in": "r²SCAN+rVV10", "starting_structure": "a calculated one from the Alexandria database"}, "ground_state": {"method": "r²SCAN+rVV10", "program": "dft", "energy_above_hull_meV_per_atom": 37, "magnetic_order": "none"}, "notes_on_the_results": {"notes": ["The Born charges, as means over directions and each element's atoms, are 2.21 for Cd, 1.79 for Be and −2.11 for Se. A flat surface's strongest phonon polariton, at which the permittivity is −1, lies at 443 cm⁻¹."]}, "run_times": {"this_property": ["r²SCAN+rVV10 finite-difference Γ-point phonons with their ground state (8 atoms, 5×5×5 k-mesh): 35 s on 16 vCPUs (AMD EPYC).", "r²SCAN DFPT permittivity and Born charges with their ground state (8 atoms, 5×5×5 k-mesh, further k-points of its own for the field's response): 50 s on 4 vCPUs (Intel Xeon 6975P-C).", "Together these used 13 vCPU-minutes."]}}